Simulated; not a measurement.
{"formula": "ZrC", "space_group": "Fm-3m", "property": "sound speeds, the Debye temperature, and rough estimates of the thermal conductivity", "method": {"name": "Christoffel's equation for sound, starting from the crystal as relaxed in BEEF-vdW", "program": "VASP 6.6.1", "run_in": "BEEF-vdW", "by_quantity": ["Debye temperature, longitudinal speed of sound, transverse speed of sound: BEEF-vdW, from the elastic constants"], "in_general": "The elastic constants, from strained cells in the ground state's own method, give the speeds and the Debye temperature. Cahill's model gives the conductivity of a glass, and Slack's formula a rough one for the crystal, with no scattering calculated and the anharmonicity guessed from Poisson's ratio. In our test on 51 measured crystals, with r²SCAN's elastic constants, Slack's was typically off by a factor of 2.6, either way. The ground state's own program gives the stresses. Our own scripts fit the elastic constants to them, and apply the published formulas."}, "values": {"longitudinal_sound_speed_of_a_polycrystal_in_km/s": 8.18, "shear_sound_speed_of_a_polycrystal_in_km/s": 4.98, "Debye_mean_of_the_sound_speeds_in_km/s": 5.5, "highest_sound_speed_in_any_direction_in_km/s": 8.4, "lowest_sound_speed_in_any_direction_in_km/s": 4.8, "acoustic_impedance_of_a_polycrystal_in_MRayl": 53.6, "Debye_temperature_from_the_elastic_constants_in_K": 694, "least_lattice_thermal_conductivity_at_300_K_by_Cahill's_model_in_W/(m_K)": 1.37, "lattice_thermal_conductivity_at_300_K_by_Slack's_formula_in_W/(m_K)": null}, "structure": {"cell": {"a": 4.712}, "sites": [["Zr", "4a", 0, 0, 0], ["C", "4b", 0.5, 0.5, 0.5]], "relaxed_in": "BEEF-vdW", "starting_structure": "a measured one from the Crystallography Open Database"}, "notes_on_the_results": {"notes": ["Sound, from the elastic constants by VASP's BEEF-vdW: in a polycrystal 8.18 km/s lengthwise and 4.98 in shear, from a bulk modulus of 222 GPa, a shear modulus of 162 GPa and a density of 6.55 g/cm³. Its acoustic impedance is 53.6 MRayl.", "The three waves' speeds in km/s are 8.40, 4.80 and 4.80 along a. Over all directions they range from 4.80 to 8.40.", "Debye temperature: 694 K, from a mean speed of 5.50 km/s, which is over the single crystal's directions and weights the slowest waves most.", "Cahill's model gives 1.37 W/(m K) at 300 K for the conductivity that its lattice would have as a glass, which is roughly the least that it could have.", "In BEEF-vdW it is a metal, whose electrons carry and scatter heat, so Slack's estimate is left out."]}, "run_times": {"this_calculation": ["The learned potential PET-OMat, finite-difference Hessian to precondition DFT's relaxation, 2 runs (2 atoms): 1 s each on 4 vCPUs (AMD EPYC).", "VASP, BEEF-vdW relaxation in a fixed cell for the elastic constants, 2 runs (2 atoms, 25×25×25 k-mesh, 1 step): 1.9 to 2.3 min each on 16 vCPUs.", "Together these used 68 vCPU-minutes."]}}